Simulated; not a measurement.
{"formula": "Mg(VO)2(PO4)2", "space_group": "C2/m", "property": "effective masses", "method": {"name": "r²SCAN+U without spin–orbit coupling or phonons, as the bare bands' conductivity masses, averaged over each edge's carriers at 300 K", "program": "The DFT code and BoltzTraP2 26.3.1"}, "notes": ["A carrier's mass is the harmonic mean over directions.", "The distance to the next band is the least at one k-point, among the states within 0.1 eV of the edge.", "The moments are held in their order, which a real crystal may have lost at 300 K. Another order, even of nearly the same energy, can halve or double a heavy mass.", "Values are capped at 50 mₑ. A heavier mass is only rough, and the interpolation's noise can make it far too light.", "These masses can depend strongly on the U, and with the same U two codes differed by a quarter in one of our tests. Real carriers in such a crystal may hop as small polarons, which are left out.", "The remaining notes are on the crystal's structure and ground state.", "r²SCAN+U can choose the wrong magnetic order, or give one to a crystal that really has none.", "A U can give moments to a compound with one d electron that really has none, as it does the metal SrVO₃, and VO₂, whose ions really pair."], "caution": "Some of these results are doubtful; see the notes after them.", "structure": {"cell": {"a": 8.989, "b": 8.792, "c": 4.648, "beta": 94.94}, "sites": [["Mg", "2a", 0, 0, 0], ["V", "4i", 0.2472, 0, 0.5855], ["P", "4h", 0, 0.2523, 0.5], ["O", "4i", 0.2053, 0, 0.2416], ["O", "8j", 0.0926, 0.147, 0.7179], ["O", "8j", 0.1038, 0.3459, 0.3293]], "relaxed_in": "r²SCAN+U (U = 1 eV on V)", "starting_structure": "a calculated one from the Materials Project"}, "values": {"electron_mass_mₑ": 24, "electron_masses_by_direction_mₑ": {"along c": 10, "normal to the bc plane": 45, "along b": "over 50"}, "electron_density_of_states_mass_mₑ": 16, "effective_density_of_conduction_states_at_300_K_per_cm3": 1.6e+21, "distance_to_the_next_conduction_band_of_its_spin_eV": 0.02, "hole_mass_mₑ": 44, "hole_masses_by_direction_mₑ": {"along b": 18, "along a": "over 50", "normal to the ab plane": "over 50"}, "hole_density_of_states_mass_mₑ": 19, "effective_density_of_valence_states_at_300_K_per_cm3": 2.2e+21, "distance_to_the_next_valence_band_of_its_spin_eV": 0.17}, "ground_state": {"method": "r²SCAN+U", "program": "dft", "energy_above_hull_meV_per_atom": 33, "magnetic_order": "antiferromagnetic"}, "notes_on_the_results": {"notes": ["Electrons: 10.5 mₑ along c, 45.2 normal to the bc plane and 110 along b, with a harmonic mean of 23.8. Their density-of-states mass, with all bands and valleys, is 16.2 mₑ. At the edge's own wavevector, the next band of its spin lies 0.09 eV higher. Among the states within 0.1 eV of the edge, that vertical distance falls to about 0.02 eV.", "Holes: 17.9 mₑ along b, 93 along a and 1100 normal to the ab plane, with a harmonic mean of 44.4. Their density-of-states mass, with all bands and valleys, is 19.4 mₑ. At the edge's own wavevector, the next band of its spin lies 0.22 eV lower. Among the states within 0.1 eV of the edge, that vertical distance falls to about 0.17 eV.", "The gap of these bands, 2.04 eV, is well under HSE06's, 3.73, but HSE06 can overstate the gaps of such compounds, so either may be the nearer.", "The magnetic cell is twice as large as the crystal's primitive cell. That folds the bands, so the next band can be the same one, brought from another wavevector.", "The remaining notes are on the crystal's structure and ground state.", "The crystal lies 33 meV per atom above another structure of this formula, one built by analogy with a form of NiV₂P₂O₁₀, in space group P2_1/c."], "on_the_method": {"known_error": "We have no test on magnets or on bands as narrow as its electrons' and holes', whose masses depend strongly on the functional and the U, and whose real carriers often hop as small polarons."}}, "run_times": {"this_property": ["r²SCAN+U single point with band energies, 5 runs (30 atoms, 108 k-points, spin-polarised): from 16 s (bands at 1 k-point) to 89 s (bands at 320 k-points) on 16 vCPUs (AMD EPYC), summing to 4.4 min.", "BoltzTraP2, band interpolation and Boltzmann transport (30 atoms, 12 bands, 187 irreducible k-points): 6 s on 4 vCPUs (AMD EPYC).", "Together these used 71 vCPU-minutes."]}}